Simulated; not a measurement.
{"formula": "Rb2CaCrCl6", "space_group": "I4/mmm", "property": "refractive index and optical absorption", "method": {"name": "r²SCAN+U+rVV10 by independent particles, moved to HSE06's gap, without excitons, local fields, phonons or spin–orbit coupling", "program": "dft", "known_error": "We have no test on magnets, and in our tests on 54 other crystals with direct gaps over 1.2 eV, it missed the refractive index measured below the gap by 3% on average."}, "notes": ["The onsets share the error of HSE06's gap. In our tests on 44 magnetic insulators of 3d metals, HSE06 missed the measured gap, mostly an edge of absorption, by 0.7 eV on average, and was usually too wide.", "The remaining notes are on the crystal's structure and ground state.", "In our tests on five chlorides and bromides, the gap in r²SCAN with a U was up to 1.5 eV too narrow.", "r²SCAN+U+rVV10 can choose the wrong magnetic order, or give one to a crystal that really has none.", "With a U, an order of the d orbitals can distort a crystal far more than it really does."], "caution": "Some of these results are doubtful; see the notes after them.", "structure": {"cell": {"a": 7.171, "c": 10.703}, "sites": [["Rb", "4d", 0, 0.5, 0.25], ["Ca", "2a", 0, 0, 0], ["Cr", "2b", 0, 0, 0.5], ["Cl", "4e", 0, 0, 0.2476], ["Cl", "8h", 0.2635, 0.2635, 0]], "relaxed_in": "r²SCAN+U+rVV10 (U = 1 eV on Cr)", "starting_structure": "a calculated one from the Alexandria database"}, "values": {"refractive_index_at_long_wavelengths": 1.66, "electronic_permittivity": 2.74, "refractive_index_at_589_nm": 1.68, "refractive_index_at_589_nm_by_polarisation": {"across c": 1.68, "along c": 1.66}, "birefringence_at_long_wavelengths": 0.019, "birefringence_at_589_nm": 0.022, "abbe_number": 44, "onset_of_direct_absorption_at_1_per_μm_eV": 3.22, "onset_above_band_gap_eV": 0.15, "onset_of_direct_absorption_at_10_per_μm_eV": 6.13, "direct_absorption_at_589_nm_per_μm": 0, "efficiency_of_an_ideal_solar_cell_0.5_μm_thick_by_direct_absorption_percent": 1.1}, "ground_state": {"method": "r²SCAN+U+rVV10", "program": "dft", "energy_above_hull_meV_per_atom": 21, "magnetic_order": "antiferromagnetic"}, "notes_on_the_results": {"notes": ["Every transition is moved up by 1.71 eV, which makes the least direct gap 3.12 eV, as in HSE06. The band gap in HSE06 is 3.06 eV, and without phonons nothing is absorbed between the two.", "The transition across r²SCAN+U+rVV10's least direct gap is forbidden or nearly so: its Kane energy 2|p|²/m is under 0.01 eV. No transition at that point up to 3.0 eV higher has a mean Kane energy of 1 eV.", "Some polarisation reaches 1 per μm at 3.20 eV, but from 3.46 to 5.54 eV none does, and only at 6.09 eV do they all. By axis, it is first reached at 3.20 eV across c and 6.09 eV along c. In between, the strongest absorption falls back to 0.00 per μm, at 3.66 eV.", "Up to 10 eV, the mean ε₂, smoothed by 0.1 eV, has peaks of 0.57 at 6.2 eV, 2.8 at 8.3 eV and 3.6 at 9.0 eV.", "Sunlight (AM1.5G) offers 1.5 mA/cm² above the band gap of 3.06 eV, of which a film 500 nm thick on a mirror, with no reflection at its front, absorbs 0.5 by direct transitions. With only the radiative loss of a perfect absorber with that gap, a film's efficiency would be 1.1%. That is as uncertain as the absorption near the edge.", "The shift exceeds the gap that it corrects, so the strength of the absorption near the edge is uncertain. Where that absorption is strong, the index is uncertain too, even at long wavelengths. In a magnet one shift for all transitions is crude, and those within an ion's own shell, which colour many such crystals, are missing.", "A weaker band lies below the main absorption, and the onset at 1 per μm may be either's.", "The remaining notes are on the crystal's structure and ground state.", "The crystal's relaxation began in space group Fm-3m with 10 atoms in the primitive cell, and didn't keep that symmetry.", "The spins lie 7.2 Å or more apart and hardly couple, so they would be paramagnetic at all but the lowest temperatures."]}, "run_times": {"this_property": ["HSE06 single point with band energies (20 atoms, 16 k-points, bands at 4 k-points, spin-polarised): 43 s on 16 vCPUs (Intel Xeon).", "r²SCAN+U+rVV10 single point with independent-particle optics (20 atoms, 72 k-points, 36-point k-mesh for the optics, 202 bands, k·p interpolation between the k-points, spin-polarised): 83 s on 16 vCPUs (Intel Xeon).", "r²SCAN+U+rVV10 single point with independent-particle optics (20 atoms, 72 k-points, 1 k-point for the optics, 51 empty bands, spin-polarised): 47 s on 16 vCPUs (Intel Xeon).", "Together these used 46 vCPU-minutes."]}}